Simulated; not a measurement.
{"formula": "TiPd2Pt", "space_group": "P4/mmm", "property": "electric field gradients and quadrupole couplings", "method": {"name": "r²SCAN", "program": "our DFT code", "known_error": "These runs use's own PAW data, which differ from the ground state's."}, "notes": ["The gradients are for atoms at rest. Vzz is the tensor's principal value of largest size. A coupling is the size of eQVzz/h, for the isotope's tabulated quadrupole moment Q (Stone, IAEA, INDC(NDS)-0833, 2021).", "Spin–orbit coupling is left out, which can move the gradients at and beside Pt. In our tests it moved some heavy elements' by next to nothing, and Bi's in Bi₂Se₃ by over half.", "We haven't compared a gradient at Pt with measurement, so the known error doesn't cover it."], "caution": "Some of these results are doubtful; see the notes after them.", "values": {"sites": {"Ti": {"Vzz_1e21_V_per_m2": 1.06, "asymmetry": 0.0, "isotope": "49Ti", "quadrupole_coupling_size_MHz": 6.35, "highest_NQR_line_MHz": 1.36}, "Pd": {"Vzz_1e21_V_per_m2": -6.97, "asymmetry": 0.22, "isotope": "105Pd", "quadrupole_coupling_size_MHz": 111, "highest_NQR_line_MHz": 33.0}, "Pt": {"Vzz_1e21_V_per_m2": -14.5, "asymmetry": 0.0, "Vzz_axis": "along c"}}}, "structure": {"cell": {"a": 3.874, "c": 3.956}, "sites": [["Ti", "1a", 0, 0, 0], ["Pd", "2e", 0, 0.5, 0.5], ["Pt", "1c", 0.5, 0.5, 0]], "relaxed_in": "r²SCAN", "starting_structure": "a calculated one from the Alexandria database"}, "ground_state": {"method": "r²SCAN", "program": "our DFT code", "energy_above_hull_meV_per_atom": 12, "magnetic_order": "none"}, "notes_on_the_results": {"notes": ["By Löwdin's projections in our DFT code, Pt's d orbitals hold 9.01 electrons, and dxy + dx²−y² − (dxz + dyz)/2 − dz² is −0.05, with z along the axis of Vzz. These counts move charge from anions to cations, so they compare only between sites with like neighbours, and to about 0.03 electron. A positive imbalance makes Vzz more positive, but uneven p orbitals, which aren't counted, often outweigh it.", "The gradient at Pd and Pt is what is left of large parts that cancel. In our repeats of gradients over 0.3 × 10²¹ V/m² that passed our other checks, our DFT code's and VASP's sizes differed by over a quarter at 3 of 36 sites of Pd.", "At Ti and Pd, a coarser mesh of k-points may change the gradient by up to a quarter, or by 0.04 × 10²¹ V/m² where it is small."]}, "run_times": {"this_property": ["Our DFT code, r²SCAN single point with electric field gradients (4 atoms, 16,758 k-points): 56 s on 4 vCPUs (Intel Xeon).", "Our DFT code, r²SCAN single point with electric field gradients on a coarser k-mesh as a check (4 atoms, 6,300 k-points): 57 s on 4 vCPUs (Intel Xeon).", "Our DFT code, r²SCAN single point (4 atoms, 3,528 k-points): 21 s on 4 vCPUs (AMD EPYC).", "Together these used 8.9 vCPU-minutes."]}}